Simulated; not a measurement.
{"formula": "CrRuP", "space_group": "Pnma", "property": "relaxed structure and formation energy", "method": {"name": "r²SCAN", "program": "dft", "known_error": "On compounds other than oxides and halides in our tests, it missed measured formation enthalpies by 0.06 eV per atom and volumes by 1.6% on average. Its competing phases and elements may have used any of our builds. Put on one zero, their energies agreed within 0.13 meV per atom in nine of ten, but about one magnetic run in fifty ended in another state."}, "notes": ["A learned potential took the relaxation's first steps, and DFT finished it. No distortion of lower symmetry was looked for, except any that an order of spins or orbitals brings, so the crystal may be unstable against one.", "The hull is built from a list of measured and predicted phases of these elements, in the same method. Most of those were relaxed by a learned potential and then loosely by DFT, which in a few left the potential's cell as it was.", "In our tests the cohesive energies of 22 transition metals missed by 0.4 eV per atom on average, and a compound carries its elements' errors in proportion.", "Our list of phases has no other structure of this formula, so none was compared.", "r²SCAN puts the magnetic metals Cr, Fe and Co too low in energy beside many of their compounds, so one that has been made can seem unstable, most of all where that element is among its competing phases. In our tests, the formation energies of CoSb, Co₂P, Zr₂Co, HfCo₂, FeGe, FeSi and Cr₃Si lay about 0.1 to 0.2 eV per atom above measured ones, but those of Pt's alloys with Cr or Fe (CrPt₃, FePt, FePt₃ and Fe₃Pt) lay about as far below.", "r²SCAN can choose the wrong magnetic order, or give one to a crystal that really has none."], "caution": "Some of these results are doubtful; see the notes after them.", "values": {"formation_energy_eV_per_atom": -0.627, "energy_above_hull_meV_per_atom": 0, "cohesive_energy_eV_per_atom": 5.02, "band_gap_eV": 0.12, "gap_is_direct": false, "least_direct_gap_eV": 0.28, "density_g_per_cm3": 7.63, "volume_Å3_per_atom": 13.35, "magnetic_order": "antiferromagnetic", "kind_of_order_is_decided_in_this_method": true, "net_moment_μB_per_formula_unit": 0.0, "dimensions_of_bonding": 3, "is_polar": false, "nearest_neighbours_Å": {"Ru–P": 2.29, "Cr–P": 2.54}, "neighbours": {"Cr": "5 P (1 at 2.54 and 4 at 2.66 Å), 6 Ru (1 at 2.80, 2 at 2.83 and 3 at 2.85 Å) and 2 Cr at 3.06 Å", "Ru": "4 P (1 at 2.29, 2 at 2.33 and 1 at 2.35 Å), 2 Ru at 2.77 Å and 6 Cr (1 at 2.80, 2 at 2.83 and 3 at 2.85 Å) [RuP₄ tetrahedron, angles 100 to 117°]", "P": "4 Ru (1 at 2.29, 2 at 2.33 and 1 at 2.35 Å) and 5 Cr (1 at 2.54 and 4 at 2.66 Å)"}, "lowest_mixture_of_other_formulas": [{"formula": "CrRu3P2", "space_group": "Pmc2_1", "share_of_atoms": 0.667, "formation_energy_eV_per_atom": -0.522, "structure_is_from": "Alexandria"}, {"formula": "Cr2P", "space_group": "P-62m", "share_of_atoms": 0.333, "formation_energy_eV_per_atom": -0.406, "structure_is_from": "the Materials Project"}], "energy_above_that_mixture_meV_per_atom": -143}, "structure": {"cell": {"a": 6.165, "b": 3.771, "c": 6.89}, "sites": [["Cr", "4c", 0.0265, 0.25, 0.1734], ["Ru", "4c", 0.1484, 0.25, 0.5644], ["P", "4c", 0.2725, 0.25, 0.8775]], "relaxed_in": "r²SCAN", "before_relaxation": {"source": "a calculated one, made by putting other elements into a structure from the Materials Project or the Crystallography Open Database and relaxing it with the learned potential PET-OMat", "space_group": "Pnma", "cell": {"a": 6.088, "b": 3.786, "c": 6.959}, "sites": [["Cr", "4c", 0.0263, 0.25, 0.1752], ["Ru", "4c", 0.1522, 0.25, 0.5627], ["P", "4c", 0.2666, 0.25, 0.8782]]}}, "notes_on_the_results": {"notes": ["Through its 5 P, Cr shares edges with 6 Cr and 6 Ru, and corners with 8 Cr (Cr–P–Cr 135 to 139°) and 8 Ru. Through its 4 P, Ru shares edges with 6 Cr and 2 Ru, and corners with 8 Cr and 8 Ru (Ru–P–Ru 108 to 126°).", "The formation energy is relative to antiferromagnetic bcc Cr, hcp Ru and black P (measured enthalpies usually start from red P or else from white P, which lies higher).", "The relaxed crystal is itself among the listed phases, one built by analogy with a form of MoRuP.", "The band gap is indirect, from Γ to a point near k = (0, 0.23, 0). The least direct gap lies at a point near k = (0, 0.03, 0). Here k is in the reciprocal axes of the conventional cell.", "Calculated moments can open a gap as narrow as this crystal's in one that is really a metal, as r²SCAN's do in TaSe₂, though a real gap may also be wider."]}, "run_times": {"relaxation_and_ground_state": ["r²SCAN single point, 18 runs: from 15 s (12 atoms, 224 k-points, light settings) to 69 s (24 atoms, 112 k-points, spin-polarised, light settings) on 4 vCPUs, summing to 12 min.", "r²SCAN single point, 2 runs (24 atoms, spin-polarised, light settings): 32 s (120 k-points) and 36 s (5×5×5 k-mesh) on 16 vCPUs.", "r²SCAN single point (24 atoms, 5×5×5 k-mesh, spin-polarised, light settings): 3 s on one H100 GPU.", "r²SCAN relaxation (12 atoms, 240 k-points, spin-polarised, 7 steps): 38 s on 4 vCPUs (AMD EPYC 9R45).", "r²SCAN relaxation (12 atoms, 240 k-points, spin-polarised, 7 steps): 4 s on one H100 GPU.", "r²SCAN relaxation (12 atoms, 240 k-points, spin-polarised, 7 steps): 17 s on 16 vCPUs (AMD EPYC).", "r²SCAN single point with band energies, 3 runs (12 atoms, 224 k-points, spin-polarised): from 24 s (bands at 12 k-points) to 55 s (bands at 14 k-points) on 4 vCPUs, summing to 2.1 min.", "Together these used 81 vCPU-minutes and 8 s of an H100."]}}